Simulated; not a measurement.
{"formula": "KVO3", "space_group": "Pbcm", "property": "surface energy and band edges", "of": {"face": "(1 0 0)", "termination": "O, with O at 0.10 Å, V at 0.68 Å and O at 2.32 Å beneath it as cut"}, "method": {"name": "r²SCAN on a slab, with HSE06 for the band edges that are marked so", "program": "dft", "known_error": "In our tests on ten faces, ionisation energies were on average 0.4 eV off in HSE06 and 0.8 in r²SCAN, and up to 1.1 and 1.7 too low (MgO), and seven faces' affinities 0.3 and 0.4 eV off on average, and up to 0.9 and 1.2; the surface energy is untested."}, "notes": ["The band edges are the crystal's own, and leave out the face's states in the gap.", "The cut isn't flat, but goes round some atoms.", "The cut breaks 26.5 K–O (2.71 to 3.43 Å) bonds per nm², for the two new faces together.", "The slab is bare and stoichiometric. A learned potential (PET-OMat) chose its cut and starting positions, from which r²SCAN relaxed it, with its middle held. A reconstruction may have been missed.", "The remaining notes are on the crystal's structure and ground state.", "In a chromate or an alkali metal's vanadate, the gap in r²SCAN can be too wide, as four were by 15 to 23% in our tests."], "structure": {"cell": {"a": 5.189, "b": 10.683, "c": 5.653}, "sites": [["K", "4d", 0.0616, 0.1041, 0.25], ["V", "4d", 0.4761, 0.8396, 0.25], ["O", "4c", 0.4126, 0.25, 0], ["O", "4d", 0.1594, 0.851, 0.25], ["O", "4d", 0.3932, 0.4787, 0.25]], "relaxed_in": "r²SCAN", "starting_structure": "a measured one from the Crystallography Open Database", "slab": {"atoms": 60, "thickness_A": 15.6, "surface_cell": {"a": 5.65, "b": 10.68, "gamma": 90.0}}}, "values": {"surface_energy_J_per_m2": 0.45, "ionisation_energy_eV": 8.88, "electron_affinity_eV": 5.46, "ionisation_energy_hse06_eV": 9.69, "electron_affinity_hse06_eV": 5.03, "gap_at_face_eV": 2.59, "filled_surface_states_above_valence_top_eV": 0.83, "tensile_surface_stress_averaged_over_directions_N_per_m": 0.0, "outer_atoms_move_out_from_slab_middle_A": {"O": -0.46}}, "ground_state": {"method": "r²SCAN", "program": "dft", "energy_above_hull_meV_per_atom": 0, "magnetic_order": "none"}, "notes_on_the_results": {"notes": ["Another cut of this face gives 0.45 J/m²."]}, "run_times": {"this_property": ["The learned potential PET-OMat, first guess at the structure, which DFT may not use (20 atoms): 11 s on 4 vCPUs (AMD EPYC).", "The learned potential PET-OMat, screening and relaxations of candidate slabs, 3 runs (at most 128 atoms): from 54 s (1 face) to 11 min (12 faces) on 16 vCPUs, summing to 14 min.", "r²SCAN relaxation in a fixed cell, 8 runs (cell with vacuum): from 10 s (20 atoms, 12 k-points, 5 steps) to 1.7 min (100 atoms, 6 k-points, 6 steps) on 16 vCPUs (Intel Xeon), summing to 5.8 min.", "r²SCAN single point, 6 runs (cell with vacuum): from 12 s (60 atoms, 3 k-points) to 52 s (60 atoms, 8 k-points) on 16 vCPUs, summing to 2.9 min.", "r²SCAN single point, 9 runs: from 10 s (20 atoms, 9 k-points, cell with vacuum) to 46 s (40 atoms, 6 k-points, cell with vacuum) on 4 vCPUs (Intel Xeon), summing to 3.6 min.", "r²SCAN single point with band energies, 4 runs (cell with vacuum): from 40 s (60 atoms, 8 k-points, bands at 18 k-points) to 2.1 min (100 atoms, 8 k-points, bands at 18 k-points) on 16 vCPUs (Intel Xeon), summing to 5.4 min.", "r²SCAN single point with band energies, 2 runs (20 atoms, bands at 1 k-point): 7 s (18 k-points) and 9 s (24 k-points) on 4 vCPUs (Intel Xeon).", "HSE06 single point with band energies (20 atoms, 18 k-points, bands at 2 k-points): 14 s on 16 vCPUs (Intel Xeon).", "HSE06 single point, 4 runs (cell with vacuum): from 24 s (20 atoms, 9 k-points) to 71 s (60 atoms, 3 k-points) on 16 vCPUs (Intel Xeon), summing to 3.7 min.", "Together these used 8.8 vCPU-hours.", "These runs were for 4 cuts of its faces together."]}}